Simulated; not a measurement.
{"film": "amorphous ZnSnO₃", "guest": "Bi", "charge": "+3", "method": "Plane-wave PAW DFT in our DFT code, at Γ, in fixed periodic cells with one added atom of the guest. Many starts were proposed by a learned potential, and r²SCAN found every structure here, with a cutoff of 330 eV, coarse grids and a held total spin. Energies are single points at those structures, with a free spin and the program's search for lower electronic states, in r²SCAN, r²SCAN+rVV10 and PBEsol at 570 eV, and in HSE06 and DD-PBE0 at 510 eV. (The cutoffs are smooth, and the program's warnings quote their upper ends, 10% higher.) Another method may prefer another site, spin or path than r²SCAN's. DD-PBE0 is PBE0 with 1/ε∞ of exact exchange, here 0.24. A full shell with a wide gap was tested for a magnetic state only in r²SCAN. There is no spin–orbit coupling, and no thermal or zero-point term. A cell's highest filled and lowest empty Kohn–Sham levels are given where they lie at the guest, shifted for its images, which can put them outside the gap.", "cells": "The film is modelled by 6 periodic cells, with no surface, which were chosen from 8 for a low energy and a wide gap. First the learned potential PET-MAD-S 1.6 quenched them from the melt at a median rate of about 60 K/ps, with springs to keep hot anions from pairing. r²SCAN, in an earlier build of our DFT code, then aged each by keeping whichever of over 100 local disturbances lowered it, and r²SCAN+rVV10 relaxed it to zero stress. This record uses 2 of them.", "check_against_measurements": "This film and charge haven't been checked. In the method's main check, which it missed, singly charged ions' barriers in SiO₂ and As₂Se₃ were about a quarter too low. Six looser comparisons were from 56% too low to 31% too high, and four disputed or doubtful measurements were missed by factors of 2 to 9.", "known_errors": "Cells' barriers scatter by a median 21% of their mean. A missed chain leaves a barrier too high, and a missed site too low. Searched twice as hard from another seed, 11 barriers under 2.8 eV moved by a mean of 7% (37% at worst). Higher ones are usually too high: 11 moved by a mean of 12% (39% at worst), mostly downwards. The RPA, at r²SCAN's structures, differed from 113 full shells' barriers by a mean of 4%, and VASP's r²SCAN from 14 barriers by 1%. In cells four times as large, 9 barriers at charge +1 moved by a mean of 1.4%, and 3 other saddles weren't found again. Real films have rarer and deeper traps, and other defects, than a few small cells do.", "film_alone": {"atoms_in_a_cell": {"O": 63, "Sn": 21, "Zn": 21}, "density_g_per_cm3": 6.42, "r²SCAN_permittivity_at_Γ_as_a_median_of_three_cells": {"static": 15.03, "optical": 4.12}, "gap_at_Γ_eV": {"r²SCAN": 1.27, "r²SCAN+rVV10": 1.23, "PBEsol": 0.72, "HSE06": 2.41, "DD-PBE0": 3.04}}, "definitions": "A cell's barrier is the highest top on the lowest chain of hops found that takes the guest from its lowest site to a site at least 10 Å away, and counts from the lowest site. The search, in r²SCAN, pulled the guest from the low sites in many directions, ran elastic bands between some of them, converged the saddles that mattered, and relaxed to both sides of each. The other methods were run only at the first site and r²SCAN's one or two highest tops, so they can miss their own highest. It's that atom's own barrier, with no field and no other defect. The charge is the whole cell's, and the barrier has no correction for its images. The film's strain energy is that of its atoms as they stand, with the guest taken away, over the untouched film. Its lasting change compares the last site with the first, each emptied and relaxed. Two of the film's atoms count as bonded up to 0.33 Å over their covalent radii's sum, unless both are Si, Ge, B or P and they share two or more N, O or C neighbours. A bond is listed as broken or made only if their distance also changes by over 0.5 Å, and a metal's contacts with metals, Si or Ge aren't listed.", "this_charge's_mean_energy_over_the_stablest_at_mid-gap_eV": {"r²SCAN": 0.0, "HSE06": 0.0}, "mean_barrier_eV": {"r²SCAN": 3.82, "r²SCAN+rVV10": 3.85, "PBEsol": 3.66, "HSE06": 3.71, "DD-PBE0": 3.73}, "methods_spread_percent_of_r²SCAN's": 5, "methods_agree_on_the_cells'_order": true, "rates": {"about": "log₁₀ of the rate a second of such a move, from each method's mean barrier, with an assumed prefactor of 10¹³ a second, no field, and the film and the charge unchanged. An error of 0.2 eV is 1.5 powers of ten at 400 °C.", "100 °C": {"r²SCAN": -38.6, "r²SCAN+rVV10": -39.0, "PBEsol": -36.4, "HSE06": -37.1, "DD-PBE0": -37.4, "r²SCAN's_slowest_and_fastest_cells": [-41.7, -35.6]}, "400 °C": {"r²SCAN": -15.6, "r²SCAN+rVV10": -15.8, "PBEsol": -14.4, "HSE06": -14.8, "DD-PBE0": -14.9, "r²SCAN's_slowest_and_fastest_cells": [-17.3, -13.9]}}, "by_cell": {"cell 1": {"search": "9 paths that a learned potential proposed, 336 pulls and 11 bands met 167 sites and 51 converged saddles, in 14,793 force calls, of which the last 5,139 gained little or nothing.", "barrier_eV": {"r²SCAN": 3.6, "r²SCAN+rVV10": 3.63, "PBEsol": 3.47, "HSE06": 3.45, "DD-PBE0": 3.48}, "r²SCAN": {"lowest_site": {"film's_bonds_changed": {"broken": {"Zn–O": 13}, "made": {"Sn–O": 1, "Zn–O": 13}}, "neighbours_Å": "O 2.17, O 2.38, O 2.38, O 2.38, O 2.42, O 2.42, O 2.66", "guest's_Bader_charge_e": 2.05, "cell's_moment_μB": 0, "film's_strain_energy_eV": 4.88, "atoms_within_3.6_Å_of_the_guest_xyz": "O -1.19 1.50 -1.01; O -0.46 -0.62 2.25; O 2.10 0.18 1.10; O -1.55 -1.79 -0.24; O 1.15 -1.79 -1.15; O 1.55 1.21 -1.42; O -0.67 2.00 1.62; O -0.93 -0.66 -2.78; Sn -0.64 -2.55 -1.90; Zn 2.26 -0.42 -2.31; Zn 0.20 2.41 -2.27; Sn 1.55 -0.43 2.97; Sn -1.76 0.81 2.88; Sn 2.97 1.82 -0.06; Sn -2.42 0.69 -2.44; Zn -0.94 -3.25 0.96; Zn -2.08 2.85 0.43"}, "highest_top": {"distance_from_the_lowest_site_Å": 3.6, "film's_bonds_changed_since_then": {"broken": {"Sn–O": 3, "Zn–O": 15}, "made": {"Sn–O": 2, "Zn–O": 15}}, "neighbours_Å": "O 2.06, O 2.26, O 2.35, O 2.37, O 2.37", "guest's_Bader_charge_e": 1.97, "cell's_moment_μB": 0, "highest_filled_level": {"over_the_film's_valence_edge_eV": -0.67, "share_on_the_guest": 0.11}, "film's_strain_energy_eV": 6.39, "atoms_within_3.6_Å_of_the_guest_xyz": "O -0.39 -1.98 0.39; O 0.82 1.85 -1.00; O 2.03 -0.79 -0.89; O -0.52 0.30 2.29; O -1.39 1.88 0.42; O -1.45 0.60 -2.30; Zn 0.65 -2.43 -1.23; Zn 0.67 1.88 2.00; O 2.15 0.60 1.77; Sn -2.41 0.90 1.76; Sn -1.11 2.51 -1.52; Sn 2.35 1.11 -1.95; Zn 2.83 -1.20 1.30; O -3.19 -1.12 -0.34; Zn 0.39 -1.03 3.42"}, "hops": [{"top_eV": 2.96, "neighbours_at_the_top_Å": "O 1.99, O 2.26, O 2.30, O 2.52, O 2.61, O 2.71, O 2.73", "next_site_eV": 0.26, "neighbours_there_Å": "O 2.15, O 2.19, O 2.29, O 2.35, O 2.35, O 2.46", "guest_moves_Å": 3.2, "film's_largest_move_Å": 4.6, "lesser_sites_passed": 1}, {"top_eV": 3.6, "neighbours_at_the_top_Å": "O 2.06, O 2.26, O 2.35, O 2.37, O 2.37", "next_site_eV": 1.32, "neighbours_there_Å": "O 2.09, O 2.17, O 2.29, O 2.34, O 2.37, Zn 2.82", "guest_moves_Å": 3.9, "film's_largest_move_Å": 3.5, "lesser_sites_passed": 4}, {"top_eV": 3.32, "neighbours_at_the_top_Å": "O 2.14, O 2.16, O 2.32, O 2.59, O 2.69, O 2.71", "next_site_eV": 1.37, "neighbours_there_Å": "O 2.15, O 2.19, O 2.35, O 2.44, O 2.53, O 2.54", "guest_moves_Å": 6.0, "film's_largest_move_Å": 4.2, "lesser_sites_passed": 10}, {"top_eV": 3.06, "neighbours_at_the_top_Å": "O 2.13, O 2.26, O 2.28, O 2.37, O 2.46, O 2.54", "next_site_eV": 0.45, "neighbours_there_Å": "O 2.09, O 2.24, O 2.35, O 2.48, O 2.52, O 2.71", "guest_moves_Å": 3.6, "film's_largest_move_Å": 4.4, "lesser_sites_passed": 4}, {"top_eV": 1.91, "neighbours_at_the_top_Å": "O 2.08, O 2.14, O 2.27, O 2.54, O 2.54, O 2.67", "next_site_eV": 0.41, "neighbours_there_Å": "O 2.17, O 2.19, O 2.36, O 2.43, O 2.55, O 2.59, O 2.71", "guest_moves_Å": 0.3, "film's_largest_move_Å": 4.5, "lesser_sites_passed": 1}, {"top_eV": 3.42, "neighbours_at_the_top_Å": "O 2.08, O 2.10, O 2.47", "next_site_eV": 3.0, "neighbours_there_Å": "O 2.17, O 2.18, O 2.22, O 2.33, O 2.53, O 2.67, Zn 2.69", "guest_moves_Å": 9.3, "film's_largest_move_Å": 3.6, "lesser_sites_passed": 17}], "film's_bonds_changed_at_the_end": {"broken": {"Sn–O": 3, "Zn–O": 23}, "made": {"Zn–O": 21, "Sn–O": 2}}, "lasting_change_in_the_film_eV": -0.06}}, "cell 2": {"search": "6 paths that a learned potential proposed, 290 pulls and 8 bands met 206 sites and 37 converged saddles, in 18,118 force calls, of which the last 2,583 gained little or nothing.", "barrier_eV": {"r²SCAN": 4.05, "r²SCAN+rVV10": 4.06, "PBEsol": 3.85, "HSE06": 3.97, "DD-PBE0": 3.98}, "r²SCAN": {"lowest_site": {"film's_bonds_changed": {"broken": {"Zn–O": 13, "Sn–O": 10}, "made": {"Zn–O": 19, "Sn–O": 13}}, "neighbours_Å": "O 2.17, O 2.19, O 2.31, O 2.37, O 2.48", "guest's_Bader_charge_e": 2.04, "cell's_moment_μB": 0, "film's_strain_energy_eV": 4.98, "atoms_within_3.6_Å_of_the_guest_xyz": "O -0.86 -1.87 -0.69; O 0.76 -0.34 -2.02; O 2.13 -0.81 0.34; O 1.30 1.90 0.57; O -2.04 0.90 -1.09; O -0.10 -1.22 2.57; O -1.53 1.26 2.06; Zn 2.48 0.57 -2.03; Zn 0.40 2.21 2.36; Zn -3.03 1.23 0.65; Sn 3.06 0.77 1.19; Zn -2.85 -0.89 -1.66; Sn 0.30 -2.25 -2.56; Zn -2.04 -0.84 2.67"}, "highest_top": {"distance_from_the_lowest_site_Å": 2.3, "film's_bonds_changed_since_then": {"broken": {"Zn–O": 12, "Sn–O": 7}, "made": {"Zn–O": 10, "Sn–O": 6}}, "neighbours_Å": "O 2.11, O 2.23, O 2.27, O 2.37, O 2.72, Zn 2.73", "guest's_Bader_charge_e": 1.99, "cell's_moment_μB": 0, "film's_strain_energy_eV": 6.71, "atoms_within_3.6_Å_of_the_guest_xyz": "O 1.65 -1.31 0.00; O 0.46 1.84 -1.19; O -0.62 -1.87 1.12; O -2.30 -0.06 -0.56; O -1.62 0.29 2.17; Zn -0.11 2.64 0.67; O -0.84 -2.21 -1.45; O 0.77 1.72 2.05; O 0.96 -0.72 -2.62; Sn -2.52 -1.15 1.05; Zn 2.02 0.97 -1.96; Sn 0.56 -3.02 -0.22; Zn -0.24 -0.98 3.08"}, "hops": [{"top_eV": 4.05, "neighbours_at_the_top_Å": "O 2.11, O 2.23, O 2.27, O 2.37, O 2.72, Zn 2.73", "next_site_eV": 0.65, "neighbours_there_Å": "O 2.15, O 2.19, O 2.24, O 2.43, O 2.52", "guest_moves_Å": 7.5, "film's_largest_move_Å": 2.7, "lesser_sites_passed": 9}, {"top_eV": 3.3, "top_is": "the highest point of a pull or a band, as no saddle converged", "neighbours_at_the_top_Å": "O 2.23, O 2.27, O 2.29, O 2.46, O 2.66, Zn 2.80", "next_site_eV": 0.32, "neighbours_there_Å": "O 2.10, O 2.29, O 2.31, O 2.42, O 2.43", "guest_moves_Å": 0.3, "film's_largest_move_Å": 0.9}, {"top_eV": 3.55, "top_is": "the highest point of a pull or a band, as no saddle converged", "neighbours_at_the_top_Å": "O 2.07, O 2.16, O 2.19, O 2.44, O 2.71", "next_site_eV": 1.87, "neighbours_there_Å": "O 2.22, O 2.27, O 2.31, O 2.51, O 2.52, O 2.52", "guest_moves_Å": 1.4, "film's_largest_move_Å": 1.7}, {"top_eV": 3.69, "top_is": "the highest point of a pull or a band, as no saddle converged", "neighbours_at_the_top_Å": "O 2.13, O 2.29, O 2.44, O 2.50, O 2.53, Zn 2.69", "next_site_eV": 1.75, "neighbours_there_Å": "O 2.11, O 2.20, O 2.29, O 2.43", "guest_moves_Å": 1.0, "film's_largest_move_Å": 2.1, "lesser_sites_passed": 4}, {"top_eV": 3.32, "top_is": "the highest point of a pull or a band, as no saddle converged", "neighbours_at_the_top_Å": "O 2.18, O 2.19, O 2.21, O 2.25, O 2.40", "next_site_eV": 0.76, "neighbours_there_Å": "O 2.13, O 2.21, O 2.21, O 2.51, O 2.52", "guest_moves_Å": 0.9, "film's_largest_move_Å": 2.8}, {"top_eV": 2.55, "neighbours_at_the_top_Å": "O 2.12, O 2.23, O 2.25, O 2.39, O 2.41", "next_site_eV": 2.08, "neighbours_there_Å": "O 2.05, O 2.16, O 2.17, O 2.57, Zn 3.15", "guest_moves_Å": 2.4, "film's_largest_move_Å": 0.6}], "film's_bonds_changed_at_the_end": {"broken": {"Zn–O": 16, "Sn–O": 7}, "made": {"Zn–O": 14, "Sn–O": 6}}, "lasting_change_in_the_film_eV": 1.08}}}, "doubts": ["Some of these results are doubtful; see the notes after them."], "notes_on_the_results": {"doubts": ["In cell 2 the guest leaves the film damaged, so a lower way probably exists, which may be a collective one."]}, "run_times": ["further relaxations at one charge, in r²SCAN at the searches' cutoff, in our DFT code, 2 runs (106 atoms): 70 to 77 s each on one H100.", "a stretch of the search for hops, in r²SCAN at the searches' cutoff, in our DFT code, 4 runs (106 atoms): 334 to 1,418 s each on one H100.", "searches for saddles and their ends with a learned potential, and not DFT, 4 runs (106 atoms): 340 to 514 s each on one shared H100.", "saddles from proposed paths, in r²SCAN at the searches' cutoff, in our DFT code, 2 runs (106 atoms): 162 to 270 s each on one H100.", "bands that could complete a lower chain, in r²SCAN at the searches' cutoff, in our DFT code (106 atoms): 63 s on one H100.", "single points in r²SCAN, with the search for lower states, in our DFT code, 8 runs (105 to 106 atoms): 132 to 595 s each on 8 vCPUs (AMD EPYC 9755).", "single points in r²SCAN, then r²SCAN+rVV10, then PBEsol, with the search for lower states, in our DFT code, 5 runs (106 atoms): 135 to 284 s each on 8 vCPUs (AMD EPYC 9755).", "single points in HSE06, then DD-PBE0, with the search for lower states, in our DFT code, 5 runs (106 atoms): 28 to 39 s each on one H100.", "relaxations of the film with the guest taken out, in r²SCAN at the searches' cutoff, in our DFT code, 2 runs (105 atoms): 543 to 778 s each on 4 vCPUs (AMD EPYC 9755)."]}